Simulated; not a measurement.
{"formula": "PtIn2I8", "space_group": "C2/m", "property": "relaxed structure and formation energy", "method": {"name": "r²SCAN+rVV10", "program": "our DFT code", "known_error": "On crystals of molecules or chains in our tests, it missed measured formation enthalpies by 0.07 eV per atom and volumes by 3% on average. Its competing phases and elements may have used any of our builds. Put on one zero, their energies agreed within 0.13 meV per atom in nine of ten, but about one magnetic run in fifty ended in another state."}, "notes": ["The values with spin–orbit coupling rest on a further run, with no atom moved. All the others leave it out. In our tests on six compounds, our DFT code and VASP differed by 0.01 eV per atom on average in the coupling's effect on the formation energy.", "The hull is built from a list of measured and predicted phases of these elements, in the same method. Most of those were relaxed by a learned potential and then loosely by DFT, which in a few left the potential's cell as it was.", "In our tests the cohesive energies of 22 transition metals missed by 0.4 eV per atom on average, and a compound carries its elements' errors in proportion.", "The cohesive energy is relative to free atoms, and not to free molecules.", "A label such as I1 counts that element's sites, in the structure's order.", "The formation energy is relative to fcc Pt, fcc In and solid I₂."], "caution": "Some of these results are doubtful; see the notes after them.", "values": {"formation_energy_eV_per_atom": -0.442, "energy_above_hull_meV_per_atom": 55, "cohesive_energy_eV_per_atom": 2.54, "band_gap_eV": 1.77, "gap_is_direct": false, "least_direct_gap_eV": 1.84, "density_g_per_cm3": 5.22, "volume_Å3_per_atom": 41.63, "magnetic_order": "none", "formation_energy_with_spin_orbit_eV_per_atom": -0.423, "band_gap_with_spin_orbit_eV": 1.67, "least_direct_gap_with_spin_orbit_eV": 1.67, "dimensions_of_bonding": 0, "is_polar": false, "nearest_neighbours_Å": {"Pt–I": 2.63, "In–I": 2.66}, "neighbours": {"Pt": "4 I at 2.63 Å [PtI₄ square]", "In": "4 I (1 at 2.66, 1 at 2.69 and 2 at 2.82 Å) [InI₄, with angles of 83, 112 and 115°]", "I1": "1 In at 2.69 Å", "I2": "1 In at 2.66 Å", "I3": "1 Pt at 2.63 Å and 1 In at 2.82 Å (Pt–I–In 92°)"}, "shortest_distances_of_other_pairs_Å": {"Pt–In": 3.91}, "lowest_mixture_of_other_formulas": [{"formula": "InI3", "space_group": "C2/m", "share_of_atoms": 0.722, "formation_energy_eV_per_atom": -0.614, "structure_is_by_analogy": true}, {"formula": "Pt7I15", "space_group": "Im-3m", "share_of_atoms": 0.273, "formation_energy_eV_per_atom": -0.19, "structure_is_from": "our own calculations"}, {"formula": "Pt3In", "space_group": "Pm-3m", "share_of_atoms": 0.005, "formation_energy_eV_per_atom": -0.44, "structure_is_from": "the Materials Project"}], "energy_above_that_mixture_meV_per_atom": 55}, "structure": {"cell": {"a": 14.207, "b": 8.226, "c": 7.861, "beta": 94.53}, "sites": [["Pt", "2a", 0, 0, 0], ["In", "4i", 0.2166, 0, 0.34], ["I", "4i", 0.1641, 0, 0.6617], ["I", "4i", 0.4023, 0, 0.3142], ["I", "8j", 0.1133, 0.2278, 0.1311]], "relaxed_in": "r²SCAN+rVV10", "before_relaxation": {"source": "a calculated one, made by putting other elements into a structure from the Materials Project or the Crystallography Open Database and relaxing it with the learned potential PET-OMat", "space_group": "C2/m", "cell": {"a": 15.002, "b": 9.422, "c": 8.641, "beta": 100.43}, "sites": [["Pt", "2a", 0, 0, 0], ["In", "4i", 0.2241, 0, 0.326], ["I", "4i", 0.1929, 0, 0.6256], ["I", "4i", 0.3975, 0, 0.2855], ["I", "8j", 0.1108, 0.1997, 0.1311]]}}, "notes_on_the_results": {"notes": ["DFT reaches this structure both by itself and after a learned potential has taken the relaxation's first steps. No distortion of lower symmetry was looked for, except any that an order of spins or orbitals brings, so the crystal may be unstable against one.", "The crystal's relaxation moved far from the starting structure.", "Through its 4 I, Pt shares edges with 2 In. Through its 4 I, In shares an edge with 1 Pt.", "The strongest bonds, judged by their lengths, form separate PtIn₂I₈ groups, and the shortest contact between those is Pt–I at 3.67 Å.", "No moments survive from a start with parallel spins.", "The band gap is indirect, from a point near k = (0.67, 0, 0.13) to the zone-boundary point k = (0.5, 0.5, 0). The least direct gap lies at the zone-boundary point k = (0.5, 0.5, 0). Here k is in the reciprocal axes of the conventional cell.", "In our tests on crystals of molecules, so narrow a gap in r²SCAN+rVV10 was typically 25 to 40% narrower than HSE06's."]}, "run_times": {"relaxation_and_ground_state": ["Our DFT code, r²SCAN+rVV10 single point, 3 runs (11 atoms): from 14 s (18 k-points) to 26 s (18 k-points, spin-polarised) on 4 vCPUs (Intel Xeon), summing to 65 s.", "Our DFT code, r²SCAN+rVV10 relaxation, 4 runs (11 atoms): from 12 s (18 k-points, 6 steps) to 21 s (24 k-points, 8 steps) on 16 vCPUs (Intel Xeon), summing to 61 s.", "Our DFT code, r²SCAN+rVV10 single point with band energies, 2 runs (11 atoms, 24 k-points): 14 s (bands at 58 k-points) and 17 s (bands at 78 k-points) on 16 vCPUs (Intel Xeon).", "Our DFT code, r²SCAN+rVV10+SOC single point with band energies (11 atoms, 18 k-points, bands at 11 k-points): 19 s on 16 vCPUs (Intel Xeon).", "Together these used 34 vCPU-minutes."]}}